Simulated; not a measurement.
{"material": "amorphous SiO₂/largely crystalline HfO₂ with an oxide layer of 50% Ba and 50% Pa", "family": "dipole layers between amorphous silica and largely crystalline hafnia", "design": {"dopant": "Ba", "codopant": "Pa", "share": 50}, "added_cations_1e14_per_cm2": {"Ba": 3.63, "Pa": 3.63}, "method": "Learned potentials made this structure. NEP89 quenched the two films, and PET-MAD relaxed them, and then, with every mass set to 25 u, melted the middle of the stack at 5000 K, held it at 3200 K for 4.5 ps, cooled it to 1400 K in 9 ps and then to 100 K, and relaxed it. r²SCAN at 500 eV (PAW, Γ point, dipole correction) then relaxed it for up to 12 steps, towards 0.12 eV/Å. Atoms tagged 0 stayed where the potentials put them, and those tagged 2 moved as one body. The undoped stacks' and crystalline oxides' values were calculated beforehand in the DFT code, with the same PAW files. A threshold shift is the vacuum step of a blank, which is the same stack with a layer of HfO₂, less this stack's.", "check_against_measurements": "This method missed its check: for six elements, differences between mean shifts were 0.32 V off, where 0.25 was allowed and predicting no change gives 0.44. That supports a large change's direction, and not its size. The other quantities are unchecked. No measured shift was compared for Ba. No measured shift was compared for Pa.", "limits": "There is no silicon channel, gate metal or fixed charge, and the layer was put at the interface by hand. The potentials have no explicit long-range electrostatics. PET-MAD's energies favour large dipoles more than r²SCAN's do, so it probably exaggerates differences between layers. The slab's free faces can set its gap. The melt's height is fixed by an assumed volume for each oxide, which the added thickness mostly repeats.", "note": "This is one small glass. Its step scatters from glass to glass by 0.6 to 1.2 V, depending on the layer, so only the mean of many is a prediction. A state's shares are as the DFT code divides it among the atoms, and another division would give other shares.", "zero_of_the_shifts": "The blank only adds HfO₂ to HfO₂, which should shift nothing, yet its vacuum step lies 0.26 ± 0.05 V from that of the stack with no layer, for an unknown cause. So the zero of these shifts is unsure by about that much, and those from the blank were mostly more negative than the measured ones.", "threshold_shift_of_all_cells_V": {"mean": -0.665, "standard_error": 0.073, "cells": 128, "mean_from_the_stack_with_no_layer": -0.401}, "r2SCAN": {"vacuum_step_hafnia_less_silica_eV": -1.63, "slab_gap_eV": 2.74, "highest_filled_state_shares": {"O": 0.93, "Si": 0.04, "Hf": 0.0, "Pa": 0.0, "Ba": 0.03}, "lowest_empty_state_shares": {"O": 0.11, "Si": 0.0, "Hf": 0.01, "Pa": 0.87, "Ba": 0.0}, "threshold_shift_V": 0.137, "largest_force_left_eV_per_angstrom": 0.384, "dopants": {"Ba": {"effective_coordination_number": 5.41, "oxygen_bond_angstrom": 2.706, "share_of_its_oxygens_on_Si": 0.5, "share_of_its_oxygens_on_Hf": 0.5}, "Pa": {"effective_coordination_number": 5.2, "oxygen_bond_angstrom": 2.174, "share_of_its_oxygens_on_Si": 0.19, "share_of_its_oxygens_on_Hf": 0.76}}, "Si_O_Si_bridges": 44, "oxygens_on_one_Si": 8, "O_O_bonds": 0}, "HSE06_on_that_structure": {"vacuum_step_hafnia_less_silica_eV": -1.805, "slab_gap_eV": 4.239}, "structure_from_the_learned_potentials": {"cell_angstrom": [10.5, 10.5, 30.0], "elements": "O Si Si O O Si Si O O Si O O Si O O O O O Si O O O O O O O O O Si O O Si O O O Si Si O O O Si O O O Si O O Si O O Si Si Si O Si O O O O Si O O Si Si Si O Si Si O O O O Hf Hf O Hf Hf O O O Hf Hf O O O O O O O O O O Hf O O O Hf Hf Hf O O O O O O Hf O Hf O O O O O O O O O Hf Hf Hf O O O Hf O O O Hf O O Hf Hf Hf O O Hf O O Hf O O Hf O Hf O O O Pa Ba Pa O Pa Ba O O O O O O O Ba O O Pa O Ba", "tags": "1000101111101001001100001010101011101111000010000101110001101010001001101211121122121222121222211212211122211212112222212111111212112122221111221111111111111111111111", "positions_angstrom": [[10.12, 0.134, 9.973], [2.773, 7.508, 6.211], [5.548, 6.995, 7.015], [3.584, 1.217, 7.956], [2.605, 2.158, 10.358], [3.217, 6.475, 8.721], [10.392, 5.058, 10.699], [2.66, 3.393, 12.831], [3.87, 10.344, 10.119], [4.677, 9.654, 11.356], [8.135, 2.482, 9.495], [2.497, 7.604, 7.81], [0.002, 7.369, 14.451], [8.548, 8.969, 6.053], [0.393, 4.509, 6.79], [8.927, 8.806, 11.456], [6.854, 7.806, 7.527], [10.115, 5.268, 9.152], [3.78, 1.336, 9.566], [0.658, 5.9, 14.056], [9.142, 8.653, 8.623], [6.147, 5.694, 6.253], [2.276, 0.732, 5.824], [8.913, 0.657, 7.59], [1.35, 4.462, 10.907], [10.33, 0.14, 5.446], [8.922, 0.788, 12.204], [8.212, 4.478, 7.497], [8.81, 10.344, 10.922], [4.796, 1.503, 5.674], [9.222, 4.098, 11.233], [2.027, 4.667, 6.743], [3.183, 6.781, 10.294], [5.364, 0.134, 12.351], [5.173, 2.136, 9.89], [0.05, 9.358, 9.044], [5.307, 3.744, 9.703], [3.585, 8.592, 12.11], [5.467, 8.34, 10.676], [0.397, 8.257, 13.09], [6.69, 4.342, 6.954], [7.545, 0.778, 5.33], [4.416, 7.71, 6.059], [2.776, 3.269, 6.334], [8.39, 1.906, 13.262], [5.593, 3.934, 8.096], [2.401, 5.958, 5.775], [9.656, 5.201, 7.605], [9.346, 6.672, 6.994], [7.386, 2.819, 12.287], [8.824, 0.057, 6.058], [2.671, 3.562, 11.22], [10.347, 8.008, 11.558], [0.72, 8.394, 10.212], [1.202, 10.078, 6.151], [2.55, 5.073, 8.231], [4.798, 6.534, 8.375], [10.094, 6.421, 11.498], [3.994, 4.29, 10.494], [6.364, 1.635, 6.087], [6.625, 4.369, 10.44], [6.475, 1.238, 7.669], [7.853, 3.376, 10.824], [3.366, 1.736, 6.44], [7.773, 1.135, 8.652], [0.888, 9.844, 7.741], [4.353, 7.309, 11.315], [8.456, 7.984, 7.319], [6.737, 3.186, 5.842], [4.905, 6.301, 12.404], [7.557, 0.081, 9.892], [1.851, 8.677, 5.558], [6.058, 2.832, 17.868], [4.619, 2.144, 24.244], [8.624, 8.64, 18.188], [4.652, 3.826, 20.435], [0.146, 0.447, 19.717], [2.868, 0.996, 24.669], [5.238, 4.692, 18.626], [9.858, 9.634, 21.062], [2.866, 10.061, 23.141], [6.371, 10.06, 23.14], [1.684, 1.738, 19.789], [4.619, 3.397, 22.663], [0.61, 6.954, 18.488], [6.371, 8.687, 24.61], [9.869, 8.686, 24.621], [8.13, 8.649, 22.658], [9.922, 4.872, 21.025], [2.866, 6.248, 24.67], [2.13, 1.914, 15.37], [4.619, 0.672, 22.854], [9.866, 4.806, 23.146], [8.118, 5.925, 22.85], [6.37, 0.995, 24.668], [2.768, 4.409, 20.977], [8.041, 8.957, 20.133], [4.618, 7.394, 24.241], [7.966, 2.101, 20.734], [1.11, 8.648, 22.658], [8.121, 3.399, 22.661], [5.908, 2.126, 20.474], [6.029, 0.876, 18.008], [6.349, 4.795, 21.096], [1.118, 0.676, 22.852], [2.865, 4.808, 23.148], [4.617, 5.922, 22.855], [0.929, 3.471, 20.551], [6.291, 9.879, 20.904], [6.37, 3.436, 24.616], [9.242, 7.284, 20.555], [8.121, 0.675, 22.849], [2.975, 7.216, 20.599], [3.277, 6.844, 17.385], [1.117, 3.397, 22.665], [2.864, 8.688, 24.609], [6.368, 6.247, 24.668], [8.121, 2.142, 24.243], [6.368, 4.809, 23.145], [4.188, 5.114, 16.829], [4.62, 8.647, 22.658], [8.961, 7.431, 14.965], [3.199, 0.458, 17.838], [8.009, 5.669, 20.226], [3.979, 2.516, 19.048], [3.494, 9.218, 15.732], [8.466, 0.572, 19.519], [8.12, 7.394, 24.241], [5.212, 5.845, 15.416], [9.864, 3.434, 24.619], [4.607, 0.556, 19.474], [4.729, 8.248, 20.594], [1.115, 7.396, 24.242], [9.987, 2.047, 20.963], [9.865, 6.243, 24.67], [9.869, 10.056, 23.143], [9.868, 0.991, 24.67], [1.116, 5.923, 22.854], [9.615, 7.155, 17.141], [4.579, 9.018, 18.784], [10.478, 2.81, 16.334], [9.308, 4.004, 17.564], [2.868, 3.437, 24.62], [1.118, 2.142, 24.247], [7.723, 3.031, 16.844], [9.856, 5.318, 16.241], [2.381, 4.507, 15.991], [0.903, 7.515, 20.486], [4.675, 1.459, 14.267], [1.924, 2.124, 17.422], [8.072, 3.566, 19.435], [0.937, 3.763, 14.605], [7.024, 5.706, 13.723], [8.461, 5.83, 18.294], [4.76, 3.132, 16.452], [7.521, 1.351, 14.454], [6.65, 7.349, 20.246], [0.734, 7.94, 15.831], [9.702, 2.832, 13.69], [3.525, 10.037, 20.922], [8.425, 0.395, 16.604], [0.584, 3.805, 18.616], [0.359, 0.617, 17.732], [2.675, 8.811, 17.451], [1.386, 9.289, 19.404], [3.202, 7.14, 14.246]]}, "structure_after_r2SCAN": {"cell_angstrom": [10.5, 10.5, 30.0], "elements": "O Si Si O O Si Si O O Si O O Si O O O O O Si O O O O O O O O O Si O O Si O O O Si Si O O O Si O O O Si O O Si O O Si Si Si O Si O O O O Si O O Si Si Si O Si Si O O O O Hf Hf O Hf Hf O O O Hf Hf O O O O O O O O O O Hf O O O Hf Hf Hf O O O O O O Hf O Hf O O O O O O O O O Hf Hf Hf O O O Hf O O O Hf O O Hf Hf Hf O O Hf O O Hf O O Hf O Hf O O O Pa Ba Pa O Pa Ba O O O O O O O Ba O O Pa O Ba", "tags": "1000101111101001001100001010101011101111000010000101110001101010001001101211121122121222121222211212211122211212112222212111111212112122221111221111111111111111111111", "positions_angstrom": [[10.164, 0.137, 9.951], [2.773, 7.508, 6.211], [5.548, 6.995, 7.015], [3.584, 1.217, 7.956], [2.492, 2.242, 10.212], [3.217, 6.475, 8.721], [10.342, 5.078, 10.701], [2.607, 3.398, 12.716], [3.728, 10.416, 10.233], [4.783, 9.688, 11.256], [8.171, 2.468, 9.489], [2.497, 7.604, 7.81], [0.365, 7.135, 14.31], [8.548, 8.969, 6.053], [0.393, 4.509, 6.79], [8.998, 8.848, 11.51], [6.854, 7.806, 7.527], [10.115, 5.268, 9.152], [3.712, 1.358, 9.561], [0.955, 5.69, 13.806], [9.142, 8.653, 8.623], [6.147, 5.694, 6.253], [2.276, 0.732, 5.824], [8.913, 0.657, 7.59], [1.332, 4.56, 10.888], [10.33, 0.14, 5.446], [9.074, 0.863, 12.107], [8.212, 4.478, 7.497], [8.859, 10.36, 10.901], [4.796, 1.503, 5.674], [9.179, 4.114, 11.249], [2.027, 4.667, 6.743], [3.242, 6.808, 10.295], [5.592, 0.1, 12.214], [5.121, 2.124, 9.89], [0.05, 9.358, 9.044], [5.3, 3.723, 9.699], [3.884, 8.526, 12.114], [5.496, 8.469, 10.348], [0.574, 8.162, 13.027], [6.69, 4.342, 6.954], [7.545, 0.778, 5.33], [4.416, 7.71, 6.059], [2.776, 3.269, 6.334], [8.466, 1.825, 13.253], [5.593, 3.934, 8.096], [2.401, 5.958, 5.775], [9.656, 5.201, 7.605], [9.346, 6.672, 6.994], [7.42, 2.74, 12.316], [8.824, 0.057, 6.058], [2.629, 3.6, 11.11], [10.392, 8.005, 11.541], [0.732, 8.362, 10.18], [1.202, 10.078, 6.151], [2.55, 5.073, 8.231], [4.798, 6.534, 8.375], [9.98, 6.44, 11.489], [3.979, 4.307, 10.45], [6.364, 1.635, 6.087], [6.624, 4.282, 10.465], [6.475, 1.238, 7.669], [7.854, 3.294, 10.843], [3.366, 1.736, 6.44], [7.773, 1.135, 8.652], [0.888, 9.844, 7.741], [4.58, 7.35, 11.118], [8.456, 7.984, 7.319], [6.737, 3.186, 5.842], [5.325, 6.304, 12.049], [7.594, 0.077, 9.89], [1.851, 8.677, 5.558], [6.505, 2.203, 17.579], [5.114, 1.506, 23.951], [9.087, 8.067, 17.972], [5.126, 3.209, 20.102], [0.616, -0.157, 19.409], [3.363, 0.358, 24.375], [5.722, 4.084, 18.317], [10.377, 8.991, 20.777], [3.361, 9.424, 22.847], [6.866, 9.422, 22.846], [2.158, 1.114, 19.49], [5.114, 2.759, 22.369], [1.134, 6.418, 18.215], [6.866, 8.049, 24.316], [10.364, 8.048, 24.327], [8.625, 8.011, 22.364], [10.44, 4.269, 20.748], [3.362, 5.61, 24.376], [2.591, 1.38, 15.167], [5.114, 0.034, 22.56], [10.361, 4.168, 22.852], [8.613, 5.287, 22.556], [6.865, 0.357, 24.374], [3.257, 3.775, 20.687], [8.513, 8.353, 19.916], [5.113, 6.757, 23.948], [8.446, 1.502, 20.462], [1.606, 8.011, 22.364], [8.616, 2.761, 22.367], [6.392, 1.526, 20.006], [6.4, 0.239, 17.592], [6.834, 4.145, 20.805], [1.613, 0.038, 22.558], [3.36, 4.17, 22.854], [5.112, 5.284, 22.561], [1.42, 2.83, 20.272], [6.772, 9.249, 20.649], [6.865, 2.799, 24.322], [9.726, 6.662, 20.271], [8.616, 0.038, 22.556], [3.429, 6.64, 20.296], [3.78, 6.229, 17.126], [1.612, 2.76, 22.372], [3.359, 8.05, 24.316], [6.864, 5.609, 24.374], [8.616, 1.504, 23.949], [6.864, 4.171, 22.851], [4.652, 4.499, 16.485], [5.115, 8.009, 22.364], [9.357, 7.127, 14.943], [3.582, -0.196, 17.491], [8.49, 5.052, 19.976], [4.376, 1.932, 18.702], [3.98, 8.524, 15.447], [8.912, -0.044, 19.274], [8.615, 6.757, 23.947], [5.604, 5.3, 15.065], [10.359, 2.797, 24.325], [4.974, -0.052, 19.08], [5.214, 7.659, 20.297], [1.61, 6.758, 23.948], [10.463, 1.422, 20.69], [10.36, 5.605, 24.376], [10.364, 9.419, 22.849], [10.363, 0.354, 24.377], [1.611, 5.285, 22.56], [10.054, 6.613, 16.954], [5.006, 8.404, 18.481], [10.928, 2.288, 16.054], [9.78, 3.424, 17.346], [3.363, 2.799, 24.327], [1.613, 1.504, 23.954], [8.235, 2.383, 16.691], [10.347, 4.77, 15.98], [2.771, 3.99, 15.753], [1.363, 6.941, 20.242], [5.056, 0.374, 14.572], [2.374, 1.583, 17.098], [8.638, 2.998, 19.208], [1.135, 3.523, 14.452], [7.418, 5.544, 13.332], [8.929, 5.247, 18.027], [5.22, 2.546, 16.157], [7.726, 1.026, 14.379], [7.129, 6.735, 19.976], [1.189, 7.564, 15.686], [9.709, 2.829, 13.685], [4.019, 9.443, 20.628], [8.879, -0.238, 16.303], [1.067, 3.213, 18.345], [0.757, 0.104, 17.453], [3.102, 8.144, 17.162], [1.846, 8.69, 19.135], [3.562, 6.504, 13.908]]}, "run_times": ["melt and quench of 2 cells with the learned potential PET-MAD, 64 runs (166 atoms): 2,533 to 7,048 s each on 4 vCPUs (AMD EPYC, Intel Xeon).", "r²SCAN relaxation, 128 runs (166 atoms): 292 to 1,799 s each on 16 vCPUs (AMD EPYC, Intel Xeon).", "HSE06 single point, 4 runs (166 atoms): 450 to 884 s each on 16 vCPUs (AMD EPYC, Intel Xeon)."]}